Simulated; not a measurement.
{"material": "PdGe on ZnO(10-10)", "family": "contacts to zinc oxide and gallium oxide", "design": {"semiconductor": "ZnO", "face": "(10-10)", "contact": "PdGe"}, "name": "PdGe on ZnO(10-10)", "semiconductor": "ZnO", "semiconductor_face": "(10-10)", "contact": "PdGe", "contact_structure": "MnP type", "contact_space_group": "Pnma", "spin": "none, so any magnetic order is left out", "terminating_element": null, "segregated_element": null, "method": "Periodic cells of alternating semiconductor and contact, each with two interfaces and its own orientation of the contact, which takes the strain. The learned potential PET-MAD chose each cell's endings and arrangement. Our DFT code then relaxed all but the semiconductor's middle in r²SCAN (PAW, 480 eV). A barrier joins r²SCAN's Fermi level to the bulk's HSE06 band edges through the electrostatic potential in that middle, with spin–orbit coupling in the valence edge. It and the interface energy are means of the cell's two interfaces. The interface energy is against the bulk semiconductor and the strained contact, whose strain energy is the learned potential's, at the chemical potentials given, which are in the middle of any range that is left free, and against the pure element for any added atoms. That with no reservoir has each cell at the potentials that favour it least, of those that the two crystals allow. A relaxation has settled once its forces are under 0.12 eV/Å and the next step promises under 0.03 eV, or once they are under 0.35 eV/Å and two steps have gained under 0.03 eV.", "check_against_measurements": {"summary": "This method failed its comparison with measurements on such contacts. Against published electron barriers of 28 contacts on ZnO and β-Ga₂O₃, it was 0.57 eV off (root mean square), and 0.28 eV too low on average. The difference between two contacts was 0.75 eV off, which is worse than the 0.25 eV of predicting none, as it makes barriers vary with the metal far more than measured ones do. Compounds and interface energies are unchecked. That comparison came before the search was made to favour stoichiometric faces, and a rerun of most of its cases was still worse than predicting none. The calculated gaps of ZnO and β-Ga₂O₃ are only 2.50 and 4.19 eV, against a measured 3.35 (as quoted in Allen's thesis, University of Canterbury, 2008) and 4.88 (as quoted by Mock et al., Physical Review B 96, 245205, 2017), so hole barriers are probably too low. So these values are this method's, and aren't known to be a real contact's.", "properties": {}}, "notes": ["every interface is clean and at 0 K; the search lets the outer 3 to 4 Å of each crystal mix, which for a reactive metal can take up most or all of the contact, as that may be only 11 Å thick", "the search is short and can miss the lowest arrangement, and the barriers have no image lowering or band bending", "the k-mesh is shifted to leave out the zone's centre, so states at a band's very edge aren't sampled; a negative barrier means that the Fermi level lies in the band, and its size is rough", "VASP supplied the band edges' small steps from the k-mesh to the true extrema, and the spin–orbit shift", "in choosing the cells, any more or less O than a stoichiometric face has was priced at whichever end of the semiconductor's range of chemical potentials favours it least"], "caution": "Some of these results are doubtful; see the notes after them.", "electron_barrier_eV": 0.2, "hole_barrier_eV": 2.3, "hse06_band_gap_eV": 2.5, "interface_energy_J_per_m2": 1.37, "interface_energy_with_no_reservoir_J_per_m2": 1.58, "values_are": "means over the cells", "cells_without_a_result": 0, "barrier_standard_error_eV": 0.16, "barrier_standard_error_is": "from the 0.27 eV by which such a contact's cells usually scatter", "chemical_potentials_against_the_elements_eV": {"Zn": -1.64, "O": -1.64, "Pd": -0.42, "Ge": -0.42}, "cells": [{"contact_face": "(100)", "contact_strains_percent": [3.1, -2.1], "area_angstrom2": 67.7, "formula": "Ge24O64Pd30Zn64", "electron_barrier_eV": 0.36, "hole_barrier_eV": 2.14, "interface_energy_J_per_m2": 1.45, "k_mesh": [4, 4, 1], "largest_force_eV_per_angstrom": 0.071, "relaxation_settled": true, "thickest_mixed_layer_angstrom": 0.0, "contact_atoms": 54, "contact_atoms_over_3.6_angstrom_from_the_semiconductors": 35, "structure_from_the_learned_potential": {"lattice_angstrom": [[6.478, 0.0, 0.0], [0.0, 10.451, 0.0], [3.13, -2.626, 35.948]], "species": ["Pd", "Pd", "Pd", "Pd", "Pd", "Pd", "Ge", "Ge", "Ge", "Ge", "Ge", "Ge", "Pd", "Pd", "Pd", "Pd", "Pd", "Pd", "O", "Zn", "O", "Zn", "O", "O", "Zn", "Zn", "Zn", "Zn", "O", "O", "Zn", "Zn", "O", "O", "O", "O", "Zn", "O", "Zn", "O", "Zn", "Zn", "O", "O", "O", "O", "Zn", "Zn", "Zn", "Zn", "Zn", "O", "Zn", "O", "Zn", "O", "Zn", "O", "Zn", "O", "Zn", "O", "Zn", "O", "Zn", "O", "Zn", "O", "Zn", "O", "Zn", "O", "Zn", "O", "Zn", "O", "Zn", "O", "Zn", "O", "Zn", "O", "Zn", "O", "Zn", "O", "Zn", "O", "Zn", "O", "Zn", "O", "Zn", "O", "Zn", "O", "Zn", "O", "Zn", "O", "Zn", "O", "Zn", "O", "Zn", "O", "Zn", "O", "Zn", "O", "Zn", "O", "Zn", "O", "Zn", "Zn", "Zn", "Zn", "O", "O", "O", "O", "Zn", "Zn", "O", "O", "Zn", "Zn", "O", "O", "O", "O", "Zn", "Zn", "O", "O", "Zn", "Zn", "Zn", "Zn", "O", "O", "Zn", "O", "Zn", "O", "Pd", "Pd", "Pd", "Pd", "Pd", "Pd", "Ge", "Ge", "Ge", "Ge", "Ge", "Ge", "Pd", "Pd", "Pd", "Pd", "Pd", "Pd", "Ge", "Ge", "Ge", "Ge", "Ge", "Ge", "Pd", "Pd", "Pd", "Pd", "Pd", "Pd", "Ge", "Ge", "Ge", "Ge", "Ge", "Ge"], "cartesian_positions_angstrom": [[5.242, 0.398, -15.183], [1.233, 5.637, -15.184], [5.262, 7.436, -15.151], [5.255, 3.817, -15.144], [1.262, 9.138, -15.06], [1.235, 2.088, -15.05], [3.64, 2.148, -14.008], [3.733, 9.086, -13.938], [3.9, 5.615, -13.948], [0.453, 3.94, -13.231], [0.367, 7.302, -13.199], [0.433, 0.374, -13.095], [4.468, 0.449, -12.484], [2.006, 5.676, -12.473], [4.578, 3.786, -12.396], [1.939, 8.944, -12.319], [4.527, 7.317, -12.287], [1.905, 2.205, -12.251], [4.848, 8.359, -10.293], [4.803, 5.32, -10.254], [4.841, 3.341, -10.261], [1.655, 0.123, -10.237], [1.627, 3.114, -10.22], [1.628, 8.601, -10.188], [4.864, 10.275, -10.072], [1.599, 5.05, -10.066], [0.036, 7.826, -9.398], [6.41, 2.601, -9.384], [6.462, 5.847, -9.35], [6.465, 0.627, -9.338], [3.2, 7.824, -9.35], [3.299, 2.604, -9.33], [3.281, 0.631, -9.278], [3.189, 5.85, -9.274], [-0.0, 8.452, -7.507], [6.467, 3.232, -7.501], [6.458, 5.209, -7.442], [3.239, 8.454, -7.473], [0.012, 10.428, -7.44], [3.244, 3.233, -7.461], [3.234, 10.425, -7.399], [3.238, 5.206, -7.394], [1.598, 5.85, -6.534], [4.871, 0.622, -6.532], [1.614, 0.633, -6.529], [4.859, 5.86, -6.524], [1.608, 2.614, -6.548], [4.866, 7.84, -6.543], [1.611, 7.831, -6.542], [4.866, 2.602, -6.529], [4.86, -0.001, -4.653], [4.859, 8.471, -4.679], [4.859, 5.228, -4.65], [4.859, 3.248, -4.674], [1.618, 0.001, -4.652], [1.619, 8.472, -4.68], [1.617, 5.226, -4.655], [1.618, 3.245, -4.681], [3.239, 7.846, -3.74], [3.239, 5.866, -3.74], [3.239, 2.62, -3.74], [3.239, 0.64, -3.74], [6.478, 7.846, -3.74], [6.478, 5.866, -3.74], [6.478, 2.62, -3.74], [6.478, 0.64, -3.74], [6.478, 0.008, -1.87], [6.478, 8.479, -1.87], [6.478, 5.233, -1.87], [6.478, 3.253, -1.87], [3.239, 0.008, -1.87], [3.239, 8.479, -1.87], [3.239, 5.233, -1.87], [3.239, 3.253, -1.87], [4.858, 7.846, -0.935], [4.858, 5.866, -0.935], [4.858, 2.62, -0.935], [4.858, 0.64, -0.935], [1.619, 7.846, -0.935], [1.619, 5.866, -0.935], [1.619, 2.62, -0.935], [1.619, 0.64, -0.935], [1.619, 0.008, 0.935], [1.619, 8.479, 0.935], [1.619, 5.233, 0.935], [1.619, 3.253, 0.935], [4.858, 0.008, 0.935], [4.858, 8.479, 0.935], [4.858, 5.233, 0.935], [4.858, 3.253, 0.935], [6.478, 7.846, 1.87], [6.478, 5.866, 1.87], [6.478, 2.62, 1.87], [6.478, 0.64, 1.87], [3.239, 7.846, 1.87], [3.239, 5.866, 1.87], [3.239, 2.62, 1.87], [3.239, 0.64, 1.87], [3.239, 0.008, 3.74], [3.239, 8.479, 3.74], [3.239, 5.233, 3.74], [3.239, 3.253, 3.74], [6.478, 0.008, 3.74], [6.478, 8.479, 3.74], [6.478, 5.233, 3.74], [6.478, 3.253, 3.74], [1.622, 7.84, 4.657], [1.62, 5.86, 4.68], [1.621, 2.615, 4.652], [1.62, 0.635, 4.679], [4.857, 7.842, 4.652], [4.857, 5.862, 4.672], [4.857, 2.614, 4.654], [4.857, 0.634, 4.678], [4.847, 5.22, 6.529], [1.623, 10.448, 6.541], [4.846, 10.456, 6.544], [1.625, 5.232, 6.547], [4.858, 8.476, 6.526], [1.625, 3.251, 6.527], [4.844, 3.24, 6.532], [1.64, 8.467, 6.535], [0.004, 2.594, 7.398], [0.001, 7.826, 7.402], [6.467, 5.852, 7.461], [6.473, 0.621, 7.471], [3.225, 2.596, 7.44], [3.259, 7.828, 7.445], [3.244, 5.851, 7.497], [3.234, 0.619, 7.506], [6.437, 3.256, 9.274], [0.057, 8.47, 9.281], [6.409, 5.23, 9.332], [0.033, 10.446, 9.348], [3.25, 3.248, 9.337], [3.258, 8.468, 9.349], [3.292, 5.223, 9.379], [3.187, 10.446, 9.396], [4.858, 2.45, 10.068], [1.652, 7.675, 10.084], [1.599, 0.773, 10.192], [1.602, 5.736, 10.222], [1.586, 2.744, 10.236], [4.859, 5.968, 10.254], [4.92, 7.951, 10.263], [4.856, 0.529, 10.283], [1.226, 4.812, 12.249], [5.094, 9.954, 12.284], [1.194, 1.118, 12.317], [5.046, 6.38, 12.394], [1.107, 8.265, 12.468], [5.14, 3.055, 12.491], [2.701, 2.988, 13.104], [2.758, 9.897, 13.17], [2.684, 6.547, 13.221], [5.691, 8.228, 13.941], [5.886, 1.248, 13.949], [5.977, 4.749, 14.012], [1.901, 4.7, 15.053], [1.871, 1.284, 15.06], [4.354, 6.42, 15.135], [4.335, 10.041, 15.134], [1.895, 8.241, 15.175], [4.366, 3.0, 15.184], [0.391, 6.488, 16.143], [0.361, 9.966, 16.133], [0.36, 2.989, 16.154], [3.581, 4.727, 16.91], [3.644, 8.218, 16.886], [3.568, 1.271, 16.908], [1.136, 4.754, 17.956], [1.142, 8.23, 17.969], [1.12, 1.231, 17.966], [5.142, 6.466, 17.98], [5.127, 9.972, 17.987], [5.121, 3.001, 17.977], [2.695, 6.501, 19.04], [2.686, 9.949, 19.041], [2.615, 2.99, 19.052], [5.895, 4.74, 19.807], [5.907, 8.211, 19.796], [5.865, 1.255, 19.8]]}, "structure_relaxed_in_r2scan": {"lattice_angstrom": [[6.478, 0.0, 0.0], [0.0, 10.451, 0.0], [3.106, -2.612, 36.023]], "species": ["Pd", "Pd", "Pd", "Pd", "Pd", "Pd", "Ge", "Ge", "Ge", "Ge", "Ge", "Ge", "Pd", "Pd", "Pd", "Pd", "Pd", "Pd", "O", "Zn", "O", "Zn", "O", "O", "Zn", "Zn", "Zn", "Zn", "O", "O", "Zn", "Zn", "O", "O", "O", "O", "Zn", "O", "Zn", "O", "Zn", "Zn", "O", "O", "O", "O", "Zn", "Zn", "Zn", "Zn", "Zn", "O", "Zn", "O", "Zn", "O", "Zn", "O", "Zn", "O", "Zn", "O", "Zn", "O", "Zn", "O", "Zn", "O", "Zn", "O", "Zn", "O", "Zn", "O", "Zn", "O", "Zn", "O", "Zn", "O", "Zn", "O", "Zn", "O", "Zn", "O", "Zn", "O", "Zn", "O", "Zn", "O", "Zn", "O", "Zn", "O", "Zn", "O", "Zn", "O", "Zn", "O", "Zn", "O", "Zn", "O", "Zn", "O", "Zn", "O", "Zn", "O", "Zn", "O", "Zn", "Zn", "Zn", "Zn", "O", "O", "O", "O", "Zn", "Zn", "O", "O", "Zn", "Zn", "O", "O", "O", "O", "Zn", "Zn", "O", "O", "Zn", "Zn", "Zn", "Zn", "O", "O", "Zn", "O", "Zn", "O", "Pd", "Pd", "Pd", "Pd", "Pd", "Pd", "Ge", "Ge", "Ge", "Ge", "Ge", "Ge", "Pd", "Pd", "Pd", "Pd", "Pd", "Pd", "Ge", "Ge", "Ge", "Ge", "Ge", "Ge", "Pd", "Pd", "Pd", "Pd", "Pd", "Pd", "Ge", "Ge", "Ge", "Ge", "Ge", "Ge"], "cartesian_positions_angstrom": [[5.272, 0.389, -15.239], [1.217, 5.606, -15.242], [5.283, 7.39, -15.16], [5.289, 3.805, -15.142], [1.264, 9.11, -15.103], [1.244, 2.101, -15.091], [3.641, 2.133, -14.051], [3.771, 9.072, -13.937], [4.012, 5.576, -13.877], [0.476, 3.912, -13.217], [0.388, 7.298, -13.208], [0.477, 0.356, -13.217], [4.532, 0.472, -12.536], [2.027, 5.677, -12.545], [4.603, 3.679, -12.367], [1.958, 8.98, -12.337], [4.56, 7.305, -12.252], [1.917, 2.122, -12.256], [4.839, 8.415, -10.259], [4.778, 5.359, -10.311], [4.841, 3.388, -10.205], [1.649, 0.135, -10.232], [1.632, 3.154, -10.23], [1.619, 8.63, -10.176], [4.845, 10.326, -10.083], [1.577, 5.093, -10.123], [0.025, 7.853, -9.394], [6.427, 2.641, -9.378], [6.44, 5.871, -9.36], [6.46, 0.659, -9.34], [3.191, 7.849, -9.347], [3.284, 2.642, -9.319], [3.266, 0.666, -9.268], [3.17, 5.873, -9.289], [-0.005, 8.472, -7.491], [6.471, 3.252, -7.482], [6.449, 5.23, -7.468], [3.234, 8.472, -7.457], [0.008, 10.446, -7.453], [3.239, 3.254, -7.439], [3.23, 10.441, -7.403], [3.231, 5.226, -7.419], [1.59, 5.861, -6.536], [4.869, 0.635, -6.529], [1.608, 0.644, -6.524], [4.852, 5.87, -6.526], [1.606, 2.627, -6.54], [4.862, 7.849, -6.543], [1.606, 7.841, -6.542], [4.865, 2.616, -6.53], [4.86, 0.002, -4.657], [4.859, 8.476, -4.672], [4.86, 5.23, -4.658], [4.86, 3.252, -4.667], [1.618, 0.002, -4.655], [1.618, 8.476, -4.674], [1.617, 5.23, -4.663], [1.618, 3.251, -4.67], [3.239, 7.846, -3.74], [3.239, 5.866, -3.74], [3.239, 2.62, -3.74], [3.239, 0.64, -3.74], [6.478, 7.846, -3.74], [6.478, 5.866, -3.74], [6.478, 2.62, -3.74], [6.478, 0.64, -3.74], [6.478, 0.008, -1.87], [6.478, 8.479, -1.87], [6.478, 5.233, -1.87], [6.478, 3.253, -1.87], [3.239, 0.008, -1.87], [3.239, 8.479, -1.87], [3.239, 5.233, -1.87], [3.239, 3.253, -1.87], [4.858, 7.846, -0.935], [4.858, 5.866, -0.935], [4.858, 2.62, -0.935], [4.858, 0.64, -0.935], [1.619, 7.846, -0.935], [1.619, 5.866, -0.935], [1.619, 2.62, -0.935], [1.619, 0.64, -0.935], [1.619, 0.008, 0.935], [1.619, 8.479, 0.935], [1.619, 5.233, 0.935], [1.619, 3.253, 0.935], [4.858, 0.008, 0.935], [4.858, 8.479, 0.935], [4.858, 5.233, 0.935], [4.858, 3.253, 0.935], [6.478, 7.846, 1.87], [6.478, 5.866, 1.87], [6.478, 2.62, 1.87], [6.478, 0.64, 1.87], [3.239, 7.846, 1.87], [3.239, 5.866, 1.87], [3.239, 2.62, 1.87], [3.239, 0.64, 1.87], [3.239, 0.008, 3.74], [3.239, 8.479, 3.74], [3.239, 5.233, 3.74], [3.239, 3.253, 3.74], [6.478, 0.008, 3.74], [6.478, 8.479, 3.74], [6.478, 5.233, 3.74], [6.478, 3.253, 3.74], [1.622, 7.844, 4.664], [1.62, 5.865, 4.668], [1.622, 2.615, 4.654], [1.62, 0.637, 4.672], [4.857, 7.844, 4.659], [4.856, 5.866, 4.666], [4.856, 2.615, 4.657], [4.857, 0.638, 4.671], [4.849, 5.231, 6.529], [1.63, 10.454, 6.54], [4.851, 10.463, 6.543], [1.63, 5.241, 6.538], [4.864, 8.484, 6.527], [1.632, 3.259, 6.521], [4.848, 3.249, 6.528], [1.648, 8.474, 6.537], [0.01, 2.604, 7.399], [0.008, 7.841, 7.421], [6.474, 5.869, 7.435], [6.479, 0.635, 7.454], [3.231, 2.608, 7.45], [3.268, 7.844, 7.471], [3.242, 5.867, 7.478], [3.239, 0.635, 7.489], [6.46, 3.284, 9.262], [0.073, 8.485, 9.293], [6.427, 5.259, 9.315], [0.041, 10.46, 9.342], [3.262, 3.273, 9.337], [3.281, 8.486, 9.363], [3.278, 5.254, 9.372], [3.203, 10.467, 9.392], [4.884, 2.493, 10.076], [1.671, 7.707, 10.129], [1.609, 0.792, 10.178], [1.6, 5.767, 10.229], [1.598, 2.746, 10.225], [4.865, 6.005, 10.192], [4.945, 7.977, 10.321], [4.868, 0.582, 10.246], [1.23, 4.737, 12.251], [5.071, 9.935, 12.245], [1.19, 1.148, 12.33], [5.028, 6.259, 12.358], [1.109, 8.273, 12.533], [5.077, 3.087, 12.536], [2.662, 2.971, 13.224], [2.753, 9.9, 13.181], [2.675, 6.524, 13.202], [5.595, 8.185, 13.852], [5.856, 1.238, 13.934], [5.987, 4.736, 14.053], [1.903, 4.715, 15.089], [1.878, 1.268, 15.098], [4.333, 6.417, 15.13], [4.334, 10.002, 15.142], [1.927, 8.222, 15.229], [4.349, 2.998, 15.236], [0.373, 6.498, 16.157], [0.348, 9.943, 16.127], [0.359, 2.983, 16.194], [3.581, 4.748, 16.946], [3.657, 8.205, 16.936], [3.578, 1.237, 16.929], [1.105, 4.743, 17.997], [1.146, 8.223, 17.995], [1.095, 1.229, 18.002], [5.157, 6.46, 18.011], [5.147, 9.964, 18.016], [5.106, 2.993, 18.018], [2.674, 6.47, 19.086], [2.674, 9.973, 19.072], [2.593, 2.979, 19.072], [5.898, 4.72, 19.882], [5.896, 8.209, 19.826], [5.878, 1.268, 19.856]]}}, {"contact_face": "(100)", "contact_strains_percent": [4.7, -3.6], "area_angstrom2": 67.7, "formula": "Ge27O64Pd30Zn64", "electron_barrier_eV": 0.14, "hole_barrier_eV": 2.36, "interface_energy_J_per_m2": 1.37, "k_mesh": [4, 2, 1], "largest_force_eV_per_angstrom": 0.055, "relaxation_settled": true, "thickest_mixed_layer_angstrom": 0.0, "contact_atoms": 57, "contact_atoms_over_3.6_angstrom_from_the_semiconductors": 39, "structure_from_the_learned_potential": {"lattice_angstrom": [[3.239, 5.226, 0.0], [-9.716, 5.226, 0.0], [1.992, -2.486, 36.51]], "species": ["Ge", "Ge", "Ge", "Ge", "Ge", "Ge", "Pd", "Pd", "Pd", "Pd", "Pd", "Pd", "Ge", "Ge", "Zn", "Zn", "O", "Zn", "Zn", "O", "O", "O", "O", "O", "O", "O", "Zn", "Zn", "Zn", "Zn", "Zn", "Zn", "Zn", "Zn", "O", "O", "O", "O", "O", "O", "O", "O", "Zn", "Zn", "Zn", "Zn", "Zn", "O", "Zn", "O", "Zn", "O", "Zn", "O", "Zn", "O", "Zn", "O", "Zn", "O", "Zn", "O", "Zn", "O", "Zn", "O", "Zn", "O", "Zn", "O", "Zn", "O", "Zn", "O", "Zn", "O", "Zn", "O", "Zn", "O", "Zn", "O", "Zn", "O", "Zn", "O", "Zn", "O", "Zn", "O", "Zn", "O", "Zn", "O", "Zn", "O", "Zn", "O", "Zn", "O", "Zn", "O", "Zn", "O", "Zn", "O", "Zn", "O", "Zn", "O", "Zn", "Zn", "Zn", "Zn", "O", "O", "O", "O", "O", "Zn", "O", "Zn", "Zn", "O", "Zn", "O", "Zn", "Zn", "O", "O", "O", "Zn", "O", "Zn", "O", "Zn", "Zn", "O", "Zn", "O", "O", "Zn", "Ge", "Pd", "Pd", "Pd", "Pd", "Pd", "Pd", "Ge", "Ge", "Ge", "Ge", "Ge", "Ge", "Pd", "Pd", "Pd", "Pd", "Pd", "Pd", "Ge", "Ge", "Ge", "Ge", "Ge", "Ge", "Pd", "Pd", "Pd", "Pd", "Pd", "Pd", "Ge", "Ge", "Ge", "Ge", "Ge", "Ge", "Pd", "Pd", "Pd", "Pd", "Pd", "Pd"], "cartesian_positions_angstrom": [[0.103, 4.166, -14.499], [-6.13, 7.71, -14.422], [-3.102, 6.003, -14.468], [-6.271, 4.168, -13.635], [-3.05, 2.398, -13.601], [-9.239, 5.964, -13.418], [1.499, 5.344, -12.796], [-1.266, 5.65, -12.804], [-3.998, 4.522, -12.752], [-4.258, 7.385, -12.624], [-6.92, 6.251, -12.593], [-0.779, 2.869, -12.581], [1.67, 3.093, -11.891], [-1.939, 7.718, -11.796], [-4.896, 5.37, -10.461], [-8.052, 5.186, -10.382], [-4.844, 8.471, -10.334], [-1.664, 5.129, -10.316], [1.606, 5.43, -10.256], [-1.596, 3.17, -10.285], [-4.939, 3.213, -10.129], [1.638, 3.34, -10.058], [0.064, 0.634, -9.384], [-6.456, 5.85, -9.361], [-3.286, 5.812, -9.363], [-0.056, 5.856, -9.332], [-3.198, 2.607, -9.324], [-6.373, 7.824, -9.323], [-0.041, 2.602, -9.27], [-3.393, 7.789, -9.235], [-6.458, 10.442, -7.486], [-6.471, 5.222, -7.481], [-3.254, 5.209, -7.472], [-0.011, 5.222, -7.454], [-3.238, 3.23, -7.469], [-6.46, 8.465, -7.466], [-0.003, 3.244, -7.433], [-3.254, 8.467, -7.428], [1.631, 5.849, -6.563], [-8.089, 5.859, -6.554], [-1.636, 5.85, -6.546], [-4.863, 5.853, -6.54], [-8.083, 7.841, -6.532], [-1.619, 7.83, -6.528], [-1.626, 2.605, -6.515], [-4.87, 7.831, -6.49], [-1.621, 5.233, -4.663], [-1.621, 3.252, -4.667], [1.621, 5.232, -4.671], [1.621, 3.252, -4.673], [-4.859, 5.226, -4.66], [-4.857, 3.247, -4.673], [-8.097, 5.243, -4.671], [-4.859, 8.488, -4.654], [-3.239, 2.62, -3.74], [0.0, 5.866, -3.74], [0.0, 2.62, -3.74], [0.0, 0.64, -3.74], [-3.239, 7.846, -3.74], [-3.239, 5.866, -3.74], [-6.478, 7.846, -3.74], [-6.478, 5.866, -3.74], [0.0, 5.233, -1.87], [0.0, 3.253, -1.87], [0.0, 0.008, -1.87], [-6.478, 8.479, -1.87], [-3.239, 5.233, -1.87], [-3.239, 3.253, -1.87], [-6.478, 5.233, -1.87], [-3.239, 8.479, -1.87], [-1.619, 2.62, -0.935], [1.619, 5.866, -0.935], [1.619, 2.62, -0.935], [-8.097, 5.866, -0.935], [-4.858, 2.62, -0.935], [-1.619, 5.866, -0.935], [-4.858, 7.846, -0.935], [-4.858, 5.866, -0.935], [1.619, 5.233, 0.935], [1.619, 3.253, 0.935], [-8.097, 5.233, 0.935], [-4.858, 8.479, 0.935], [-1.619, 5.233, 0.935], [-1.619, 3.253, 0.935], [-4.858, 5.233, 0.935], [-4.858, 3.253, 0.935], [0.0, 2.62, 1.87], [0.0, 0.64, 1.87], [-6.478, 7.846, 1.87], [-6.478, 5.866, 1.87], [-3.239, 2.62, 1.87], [0.0, 5.866, 1.87], [-3.239, 7.846, 1.87], [-3.239, 5.866, 1.87], [0.0, 0.008, 3.74], [-6.478, 8.479, 3.74], [-6.478, 5.233, 3.74], [-3.239, 8.479, 3.74], [0.0, 5.233, 3.74], [0.0, 3.253, 3.74], [-3.239, 5.233, 3.74], [-3.239, 3.253, 3.74], [1.619, 2.62, 4.65], [-8.089, 5.866, 4.658], [-4.854, 7.836, 4.664], [-4.858, 5.855, 4.698], [-1.622, 2.622, 4.654], [1.616, 5.87, 4.657], [-4.857, 2.626, 4.67], [-1.626, 5.87, 4.677], [-8.044, 5.204, 6.494], [1.592, 5.233, 6.51], [-1.668, 5.243, 6.536], [-4.847, 5.229, 6.567], [-1.642, 3.262, 6.526], [1.632, 3.252, 6.528], [-4.859, 3.247, 6.554], [-4.832, 8.45, 6.56], [0.024, 0.644, 7.344], [-0.012, 2.619, 7.398], [-0.028, 5.864, 7.442], [-6.478, 7.801, 7.42], [-3.235, 2.619, 7.473], [-6.476, 5.831, 7.519], [-3.212, 7.83, 7.496], [-3.252, 5.852, 7.555], [-9.576, 5.206, 9.141], [-0.112, 5.203, 9.279], [-0.012, 3.233, 9.273], [-6.469, 8.473, 9.308], [-3.232, 3.239, 9.355], [-6.447, 5.235, 9.422], [-3.162, 8.479, 9.404], [-3.279, 5.22, 9.45], [1.66, 5.845, 9.944], [-4.828, 7.891, 10.16], [-8.1, 7.82, 10.215], [-8.115, 5.849, 10.261], [-1.582, 2.741, 10.333], [-1.631, 5.81, 10.336], [-4.884, 5.95, 10.331], [-1.542, 7.748, 10.343], [1.946, 5.319, 11.683], [-2.203, 4.951, 12.442], [-5.39, 6.648, 12.413], [-8.616, 5.526, 12.44], [0.824, 3.272, 12.554], [-5.069, 3.812, 12.569], [-2.011, 2.151, 12.75], [-3.13, 7.081, 13.29], [-6.493, 8.627, 13.351], [-0.087, 5.352, 13.578], [-6.599, 5.224, 14.028], [-3.318, 3.625, 14.246], [-0.067, 1.744, 14.264], [-5.141, 7.212, 15.197], [-8.842, 4.868, 15.236], [-2.015, 5.612, 15.313], [1.311, 3.787, 15.3], [-5.694, 3.228, 15.349], [-2.385, 1.502, 15.457], [-4.306, 5.19, 16.351], [-7.46, 6.912, 16.28], [-1.009, 3.528, 16.386], [-1.07, 6.999, 17.137], [-4.319, 8.655, 17.058], [2.254, 5.217, 17.083], [-2.424, 4.968, 18.146], [-5.651, 6.683, 18.152], [0.91, 3.174, 18.117], [-5.255, 3.816, 18.2], [-8.39, 5.523, 18.15], [-1.952, 2.068, 18.192], [-3.361, 7.035, 19.257], [-6.522, 8.751, 19.223], [-0.055, 5.254, 19.158], [-3.326, 3.537, 19.982], [-6.549, 5.302, 20.035], [-0.053, 1.743, 19.933], [-1.884, 5.604, 20.942], [-5.164, 7.269, 21.118], [1.238, 3.806, 20.937], [-5.643, 3.243, 21.061], [-8.89, 4.888, 21.084], [-2.354, 1.448, 20.979]]}, "structure_relaxed_in_r2scan": {"lattice_angstrom": [[3.239, 5.226, 0.0], [-9.716, 5.226, 0.0], [2.001, -2.497, 36.477]], "species": ["Ge", "Ge", "Ge", "Ge", "Ge", "Ge", "Pd", "Pd", "Pd", "Pd", "Pd", "Pd", "Ge", "Ge", "Zn", "Zn", "O", "Zn", "Zn", "O", "O", "O", "O", "O", "O", "O", "Zn", "Zn", "Zn", "Zn", "Zn", "Zn", "Zn", "Zn", "O", "O", "O", "O", "O", "O", "O", "O", "Zn", "Zn", "Zn", "Zn", "Zn", "O", "Zn", "O", "Zn", "O", "Zn", "O", "Zn", "O", "Zn", "O", "Zn", "O", "Zn", "O", "Zn", "O", "Zn", "O", "Zn", "O", "Zn", "O", "Zn", "O", "Zn", "O", "Zn", "O", "Zn", "O", "Zn", "O", "Zn", "O", "Zn", "O", "Zn", "O", "Zn", "O", "Zn", "O", "Zn", "O", "Zn", "O", "Zn", "O", "Zn", "O", "Zn", "O", "Zn", "O", "Zn", "O", "Zn", "O", "Zn", "O", "Zn", "O", "Zn", "Zn", "Zn", "Zn", "O", "O", "O", "O", "O", "Zn", "O", "Zn", "Zn", "O", "Zn", "O", "Zn", "Zn", "O", "O", "O", "Zn", "O", "Zn", "O", "Zn", "Zn", "O", "Zn", "O", "O", "Zn", "Ge", "Pd", "Pd", "Pd", "Pd", "Pd", "Pd", "Ge", "Ge", "Ge", "Ge", "Ge", "Ge", "Pd", "Pd", "Pd", "Pd", "Pd", "Pd", "Ge", "Ge", "Ge", "Ge", "Ge", "Ge", "Pd", "Pd", "Pd", "Pd", "Pd", "Pd", "Ge", "Ge", "Ge", "Ge", "Ge", "Ge", "Pd", "Pd", "Pd", "Pd", "Pd", "Pd"], "cartesian_positions_angstrom": [[0.077, 4.153, -14.476], [-6.155, 7.8, -14.339], [-3.132, 6.069, -14.449], [-6.322, 4.195, -13.601], [-3.072, 2.456, -13.586], [-9.243, 5.938, -13.358], [1.445, 5.434, -12.827], [-1.313, 5.623, -12.771], [-4.032, 4.58, -12.745], [-4.268, 7.399, -12.499], [-6.934, 6.286, -12.567], [-0.799, 2.875, -12.516], [1.644, 3.166, -11.938], [-1.885, 7.765, -11.838], [-4.903, 5.407, -10.476], [-8.034, 5.186, -10.424], [-4.829, 8.458, -10.333], [-1.649, 5.132, -10.294], [1.633, 5.473, -10.292], [-1.589, 3.184, -10.226], [-4.938, 3.216, -10.145], [1.644, 3.369, -10.099], [0.088, 0.636, -9.395], [-6.46, 5.856, -9.358], [-3.281, 5.81, -9.36], [-0.033, 5.86, -9.342], [-3.209, 2.615, -9.324], [-6.389, 7.834, -9.348], [-0.002, 2.611, -9.274], [-3.369, 7.789, -9.234], [-6.45, 10.446, -7.51], [-6.469, 5.223, -7.492], [-3.255, 5.206, -7.479], [0.001, 5.224, -7.47], [-3.242, 3.23, -7.458], [-6.458, 8.468, -7.477], [0.009, 3.247, -7.427], [-3.249, 8.469, -7.421], [1.641, 5.85, -6.567], [-8.086, 5.859, -6.554], [-1.63, 5.846, -6.55], [-4.861, 5.854, -6.539], [-8.073, 7.838, -6.534], [-1.619, 7.823, -6.525], [-1.618, 2.606, -6.524], [-4.871, 7.831, -6.5], [-1.62, 5.23, -4.67], [-1.621, 3.25, -4.666], [1.622, 5.234, -4.68], [1.622, 3.253, -4.67], [-4.859, 5.226, -4.666], [-4.858, 3.248, -4.667], [-8.097, 5.241, -4.677], [-4.86, 8.486, -4.655], [-3.239, 2.62, -3.74], [0.0, 5.866, -3.74], [0.0, 2.62, -3.74], [0.0, 0.64, -3.74], [-3.239, 7.846, -3.74], [-3.239, 5.866, -3.74], [-6.478, 7.846, -3.74], [-6.478, 5.866, -3.74], [0.0, 5.233, -1.87], [0.0, 3.253, -1.87], [0.0, 0.008, -1.87], [-6.478, 8.479, -1.87], [-3.239, 5.233, -1.87], [-3.239, 3.253, -1.87], [-6.478, 5.233, -1.87], [-3.239, 8.479, -1.87], [-1.619, 2.62, -0.935], [1.619, 5.866, -0.935], [1.619, 2.62, -0.935], [-8.097, 5.866, -0.935], [-4.858, 2.62, -0.935], [-1.619, 5.866, -0.935], [-4.858, 7.846, -0.935], [-4.858, 5.866, -0.935], [1.619, 5.233, 0.935], [1.619, 3.253, 0.935], [-8.097, 5.233, 0.935], [-4.858, 8.479, 0.935], [-1.619, 5.233, 0.935], [-1.619, 3.253, 0.935], [-4.858, 5.233, 0.935], [-4.858, 3.253, 0.935], [0.0, 2.62, 1.87], [0.0, 0.64, 1.87], [-6.478, 7.846, 1.87], [-6.478, 5.866, 1.87], [-3.239, 2.62, 1.87], [0.0, 5.866, 1.87], [-3.239, 7.846, 1.87], [-3.239, 5.866, 1.87], [0.0, 0.008, 3.74], [-6.478, 8.479, 3.74], [-6.478, 5.233, 3.74], [-3.239, 8.479, 3.74], [0.0, 5.233, 3.74], [0.0, 3.253, 3.74], [-3.239, 5.233, 3.74], [-3.239, 3.253, 3.74], [1.619, 2.617, 4.656], [-8.091, 5.865, 4.654], [-4.854, 7.836, 4.671], [-4.858, 5.857, 4.688], [-1.623, 2.623, 4.663], [1.616, 5.871, 4.651], [-4.856, 2.623, 4.677], [-1.624, 5.867, 4.676], [-8.054, 5.202, 6.499], [1.592, 5.228, 6.508], [-1.65, 5.244, 6.547], [-4.843, 5.224, 6.561], [-1.636, 3.262, 6.527], [1.634, 3.25, 6.526], [-4.855, 3.242, 6.554], [-4.836, 8.45, 6.56], [0.014, 0.648, 7.344], [-0.009, 2.622, 7.415], [-0.011, 5.87, 7.449], [-6.479, 7.802, 7.438], [-3.229, 2.626, 7.496], [-6.477, 5.834, 7.49], [-3.21, 7.825, 7.505], [-3.249, 5.849, 7.535], [-9.614, 5.212, 9.15], [-0.079, 5.232, 9.307], [0.013, 3.253, 9.276], [-6.478, 8.472, 9.322], [-3.222, 3.232, 9.37], [-6.448, 5.223, 9.394], [-3.168, 8.471, 9.399], [-3.278, 5.221, 9.447], [1.675, 5.861, 10.043], [-4.829, 7.885, 10.172], [-8.101, 7.788, 10.228], [-8.113, 5.833, 10.213], [-1.553, 2.823, 10.374], [-1.632, 5.812, 10.319], [-4.895, 5.948, 10.295], [-1.546, 7.749, 10.364], [1.942, 5.314, 11.772], [-2.246, 4.949, 12.469], [-5.362, 6.598, 12.412], [-8.623, 5.565, 12.421], [0.772, 3.279, 12.546], [-5.025, 3.798, 12.586], [-2.024, 2.194, 12.741], [-3.13, 7.11, 13.307], [-6.494, 8.59, 13.303], [-0.118, 5.393, 13.569], [-6.609, 5.189, 14.001], [-3.306, 3.631, 14.297], [-0.083, 1.733, 14.238], [-5.184, 7.238, 15.196], [-8.84, 4.881, 15.201], [-2.0, 5.619, 15.314], [1.266, 3.78, 15.283], [-5.681, 3.232, 15.375], [-2.37, 1.503, 15.449], [-4.331, 5.223, 16.363], [-7.477, 6.908, 16.299], [-1.029, 3.54, 16.405], [-1.068, 7.004, 17.143], [-4.332, 8.691, 17.055], [2.238, 5.201, 17.073], [-2.408, 4.975, 18.13], [-5.643, 6.696, 18.162], [0.91, 3.18, 18.117], [-5.243, 3.824, 18.221], [-8.433, 5.546, 18.161], [-1.964, 2.064, 18.195], [-3.34, 7.049, 19.268], [-6.529, 8.76, 19.237], [-0.058, 5.255, 19.18], [-3.297, 3.556, 19.98], [-6.563, 5.3, 20.02], [-0.05, 1.744, 19.936], [-1.95, 5.635, 20.962], [-5.191, 7.287, 21.068], [1.215, 3.799, 20.958], [-5.598, 3.29, 21.074], [-8.912, 4.91, 21.115], [-2.349, 1.445, 20.98]]}}, {"contact_face": "(010)", "contact_strains_percent": [-0.2, -6.6], "area_angstrom2": 67.7, "formula": "Ge26O64Pd30Zn64", "electron_barrier_eV": 0.09, "hole_barrier_eV": 2.41, "interface_energy_J_per_m2": 1.27, "k_mesh": [4, 2, 1], "largest_force_eV_per_angstrom": 0.055, "relaxation_settled": true, "thickest_mixed_layer_angstrom": 0.0, "contact_atoms": 56, "contact_atoms_over_3.6_angstrom_from_the_semiconductors": 40, "structure_from_the_learned_potential": {"lattice_angstrom": [[3.239, 5.226, 0.0], [-9.716, 5.226, 0.0], [-0.002, -2.607, 35.897]], "species": ["Pd", "Ge", "Pd", "Ge", "Ge", "Pd", "Ge", "Pd", "Pd", "Pd", "Pd", "Ge", "Pd", "Ge", "Pd", "Ge", "O", "Zn", "Zn", "Zn", "O", "O", "Zn", "O", "Zn", "O", "O", "Zn", "Zn", "O", "O", "Zn", "O", "O", "Zn", "Zn", "Zn", "O", "Zn", "O", "O", "O", "O", "O", "Zn", "Zn", "Zn", "Zn", "Zn", "O", "Zn", "O", "Zn", "O", "Zn", "O", "Zn", "O", "Zn", "O", "Zn", "O", "Zn", "O", "Zn", "O", "Zn", "O", "Zn", "O", "Zn", "O", "Zn", "O", "Zn", "O", "Zn", "O", "Zn", "O", "Zn", "O", "Zn", "O", "Zn", "O", "Zn", "O", "Zn", "O", "Zn", "O", "Zn", "O", "Zn", "O", "Zn", "O", "Zn", "O", "Zn", "O", "Zn", "O", "Zn", "O", "Zn", "O", "Zn", "O", "Zn", "O", "Zn", "Zn", "Zn", "Zn", "O", "O", "O", "O", "O", "Zn", "O", "Zn", "Zn", "Zn", "O", "O", "Zn", "O", "O", "Zn", "Zn", "O", "O", "Zn", "O", "Zn", "O", "O", "Zn", "Zn", "Zn", "O", "Ge", "Pd", "Ge", "Pd", "Ge", "Pd", "Pd", "Pd", "Pd", "Ge", "Pd", "Ge", "Ge", "Pd", "Ge", "Pd", "Ge", "Ge", "Ge", "Ge", "Pd", "Pd", "Pd", "Pd", "Pd", "Pd", "Pd", "Pd", "Ge", "Ge", "Ge", "Ge", "Ge", "Ge", "Ge", "Ge", "Pd", "Pd", "Pd", "Pd"], "cartesian_positions_angstrom": [[-3.205, 2.007, -14.491], [-5.764, 5.011, -14.21], [1.995, 5.246, -14.306], [-0.738, 2.552, -14.247], [-7.13, 8.108, -14.133], [-4.982, 9.656, -14.052], [-1.942, 5.401, -14.057], [-2.81, 7.773, -13.939], [-4.013, 5.508, -12.625], [-6.84, 6.327, -12.411], [0.799, 3.068, -12.414], [0.223, 0.658, -12.359], [-1.957, 3.614, -12.336], [-4.835, 7.834, -12.262], [-0.138, 5.81, -12.262], [-4.337, 2.943, -12.105], [-4.817, 8.461, -10.433], [1.665, 5.271, -10.349], [-4.918, 5.26, -10.287], [-8.095, 5.272, -10.269], [1.606, 3.315, -10.28], [-4.855, 3.201, -10.277], [-1.622, 5.211, -10.206], [-1.643, 3.261, -10.116], [-6.526, 7.854, -9.416], [-3.273, 5.845, -9.339], [0.032, 5.846, -9.323], [0.025, 2.621, -9.353], [-3.255, 7.801, -9.345], [-6.489, 5.852, -9.309], [0.02, 0.628, -9.287], [-3.202, 2.572, -9.245], [-6.461, 8.449, -7.538], [-3.247, 8.461, -7.518], [0.012, 5.19, -7.437], [-3.244, 5.213, -7.439], [-6.484, 10.435, -7.431], [0.01, 3.224, -7.46], [-6.48, 5.216, -7.418], [-3.26, 3.243, -7.424], [-1.62, 5.852, -6.55], [1.617, 5.852, -6.528], [-4.86, 5.859, -6.536], [-8.097, 5.849, -6.528], [-8.077, 7.833, -6.547], [-4.869, 7.839, -6.545], [-1.609, 2.607, -6.523], [-1.644, 7.828, -6.518], [-1.619, 5.23, -4.66], [-1.619, 3.252, -4.67], [1.619, 5.223, -4.65], [1.625, 3.243, -4.686], [-4.857, 5.233, -4.652], [-4.864, 3.252, -4.674], [-8.098, 5.228, -4.648], [-4.857, 8.471, -4.69], [-3.239, 2.62, -3.74], [0.0, 5.866, -3.74], [0.0, 2.62, -3.74], [0.0, 0.64, -3.74], [-3.239, 7.846, -3.74], [-3.239, 5.866, -3.74], [-6.478, 7.846, -3.74], [-6.478, 5.866, -3.74], [0.0, 5.233, -1.87], [0.0, 3.253, -1.87], [0.0, 0.008, -1.87], [-6.478, 8.479, -1.87], [-3.239, 5.233, -1.87], [-3.239, 3.253, -1.87], [-6.478, 5.233, -1.87], [-3.239, 8.479, -1.87], [-1.619, 2.62, -0.935], [1.619, 5.866, -0.935], [1.619, 2.62, -0.935], [-8.097, 5.866, -0.935], [-4.858, 2.62, -0.935], [-1.619, 5.866, -0.935], [-4.858, 7.846, -0.935], [-4.858, 5.866, -0.935], [1.619, 5.233, 0.935], [1.619, 3.253, 0.935], [-8.097, 5.233, 0.935], [-4.858, 8.479, 0.935], [-1.619, 5.233, 0.935], [-1.619, 3.253, 0.935], [-4.858, 5.233, 0.935], [-4.858, 3.253, 0.935], [0.0, 2.62, 1.87], [0.0, 0.64, 1.87], [-6.478, 7.846, 1.87], [-6.478, 5.866, 1.87], [-3.239, 2.62, 1.87], [0.0, 5.866, 1.87], [-3.239, 7.846, 1.87], [-3.239, 5.866, 1.87], [0.0, 0.008, 3.74], [-6.478, 8.479, 3.74], [-6.478, 5.233, 3.74], [-3.239, 8.479, 3.74], [0.0, 5.233, 3.74], [0.0, 3.253, 3.74], [-3.239, 5.233, 3.74], [-3.239, 3.253, 3.74], [1.619, 2.612, 4.651], [-8.091, 5.858, 4.685], [-4.859, 7.843, 4.649], [-4.858, 5.86, 4.689], [-1.619, 2.619, 4.661], [1.619, 5.867, 4.668], [-4.857, 2.622, 4.653], [-1.626, 5.867, 4.673], [-1.644, 5.22, 6.518], [1.63, 5.225, 6.523], [-4.869, 5.232, 6.545], [-8.077, 5.226, 6.547], [-4.856, 8.468, 6.528], [-4.856, 3.252, 6.535], [1.62, 3.245, 6.528], [-1.617, 3.245, 6.549], [-0.021, 5.864, 7.423], [-3.239, 7.838, 7.418], [0.01, 0.619, 7.46], [-3.241, 2.608, 7.441], [0.014, 2.586, 7.439], [-6.481, 7.83, 7.432], [-3.247, 5.856, 7.515], [-6.461, 5.843, 7.539], [0.039, 5.196, 9.245], [-6.454, 8.478, 9.286], [-3.245, 8.473, 9.307], [-3.253, 5.2, 9.342], [-6.452, 10.473, 9.352], [0.036, 3.243, 9.322], [-3.269, 3.244, 9.338], [-6.526, 5.249, 9.416], [1.597, 5.89, 10.116], [-1.618, 2.614, 10.209], [-1.615, 5.827, 10.272], [-8.11, 5.941, 10.278], [-4.852, 7.895, 10.264], [-1.674, 7.886, 10.288], [-8.046, 7.896, 10.347], [-4.814, 5.858, 10.431], [-1.096, 5.562, 12.097], [-0.132, 3.209, 12.262], [-4.827, 5.233, 12.258], [1.284, 6.234, 12.337], [-6.248, 8.507, 12.355], [-8.912, 5.693, 12.415], [-6.833, 3.727, 12.402], [-4.009, 2.904, 12.625], [-2.806, 5.172, 13.934], [-1.939, 2.799, 14.057], [-4.978, 7.052, 14.046], [-7.127, 5.503, 14.128], [2.504, 5.176, 14.245], [-7.719, 7.87, 14.301], [-2.523, 7.638, 14.207], [0.035, 4.63, 14.492], [-6.006, 8.417, 16.04], [-1.279, 5.896, 16.073], [-4.639, 5.496, 15.994], [0.168, 2.853, 16.148], [-6.817, 3.83, 16.0], [-1.921, 1.296, 16.146], [-8.84, 5.756, 16.167], [-3.999, 3.154, 15.951], [-4.85, 7.138, 17.945], [-0.017, 4.582, 17.944], [-2.855, 5.249, 17.946], [-7.654, 7.811, 17.948], [-6.906, 5.467, 17.949], [-2.22, 2.951, 17.948], [-2.373, 7.822, 17.947], [2.449, 5.09, 17.946], [-6.008, 8.418, 19.851], [-1.279, 5.893, 19.82], [-4.642, 5.494, 19.897], [0.165, 2.853, 19.744], [-6.82, 3.827, 19.895], [-1.922, 1.294, 19.749], [-8.843, 5.756, 19.726], [-4.002, 3.153, 19.944]]}, "structure_relaxed_in_r2scan": {"lattice_angstrom": [[3.239, 5.226, 0.0], [-9.716, 5.226, 0.0], [0.018, -2.651, 35.852]], "species": ["Pd", "Ge", "Pd", "Ge", "Ge", "Pd", "Ge", "Pd", "Pd", "Pd", "Pd", "Ge", "Pd", "Ge", "Pd", "Ge", "O", "Zn", "Zn", "Zn", "O", "O", "Zn", "O", "Zn", "O", "O", "Zn", "Zn", "O", "O", "Zn", "O", "O", "Zn", "Zn", "Zn", "O", "Zn", "O", "O", "O", "O", "O", "Zn", "Zn", "Zn", "Zn", "Zn", "O", "Zn", "O", "Zn", "O", "Zn", "O", "Zn", "O", "Zn", "O", "Zn", "O", "Zn", "O", "Zn", "O", "Zn", "O", "Zn", "O", "Zn", "O", "Zn", "O", "Zn", "O", "Zn", "O", "Zn", "O", "Zn", "O", "Zn", "O", "Zn", "O", "Zn", "O", "Zn", "O", "Zn", "O", "Zn", "O", "Zn", "O", "Zn", "O", "Zn", "O", "Zn", "O", "Zn", "O", "Zn", "O", "Zn", "O", "Zn", "O", "Zn", "O", "Zn", "Zn", "Zn", "Zn", "O", "O", "O", "O", "O", "Zn", "O", "Zn", "Zn", "Zn", "O", "O", "Zn", "O", "O", "Zn", "Zn", "O", "O", "Zn", "O", "Zn", "O", "O", "Zn", "Zn", "Zn", "O", "Ge", "Pd", "Ge", "Pd", "Ge", "Pd", "Pd", "Pd", "Pd", "Ge", "Pd", "Ge", "Ge", "Pd", "Ge", "Pd", "Ge", "Ge", "Ge", "Ge", "Pd", "Pd", "Pd", "Pd", "Pd", "Pd", "Pd", "Pd", "Ge", "Ge", "Ge", "Ge", "Ge", "Ge", "Ge", "Ge", "Pd", "Pd", "Pd", "Pd"], "cartesian_positions_angstrom": [[-3.217, 2.141, -14.44], [-5.82, 5.059, -14.206], [1.983, 5.303, -14.31], [-0.75, 2.625, -14.248], [-7.156, 8.159, -14.14], [-5.009, 9.704, -14.058], [-1.908, 5.477, -14.033], [-2.862, 7.809, -13.977], [-4.019, 5.535, -12.652], [-6.868, 6.369, -12.393], [0.791, 3.165, -12.413], [0.176, 0.754, -12.348], [-1.963, 3.65, -12.302], [-4.84, 7.846, -12.289], [-0.104, 5.824, -12.274], [-4.351, 2.972, -12.141], [-4.818, 8.456, -10.469], [1.684, 5.298, -10.352], [-4.924, 5.274, -10.329], [-8.087, 5.282, -10.304], [1.614, 3.347, -10.225], [-4.852, 3.212, -10.31], [-1.585, 5.208, -10.216], [-1.632, 3.271, -10.047], [-6.517, 7.847, -9.429], [-3.268, 5.845, -9.366], [0.04, 5.863, -9.31], [0.044, 2.625, -9.333], [-3.252, 7.802, -9.38], [-6.482, 5.845, -9.31], [0.049, 0.628, -9.279], [-3.222, 2.59, -9.25], [-6.45, 8.44, -7.532], [-3.245, 8.452, -7.534], [0.019, 5.188, -7.449], [-3.242, 5.216, -7.474], [-6.476, 10.427, -7.44], [0.016, 3.227, -7.425], [-6.477, 5.211, -7.438], [-3.267, 3.248, -7.41], [-1.622, 5.848, -6.552], [1.625, 5.851, -6.525], [-4.854, 5.851, -6.539], [-8.086, 5.841, -6.521], [-8.066, 7.823, -6.548], [-4.858, 7.829, -6.553], [-1.613, 2.606, -6.529], [-1.648, 7.822, -6.525], [-1.619, 5.228, -4.672], [-1.621, 3.252, -4.662], [1.619, 5.222, -4.659], [1.627, 3.242, -4.678], [-4.856, 5.231, -4.663], [-4.867, 3.25, -4.671], [-8.098, 5.224, -4.654], [-4.856, 8.467, -4.689], [-3.239, 2.62, -3.74], [0.0, 5.866, -3.74], [0.0, 2.62, -3.74], [0.0, 0.64, -3.74], [-3.239, 7.846, -3.74], [-3.239, 5.866, -3.74], [-6.478, 7.846, -3.74], [-6.478, 5.866, -3.74], [0.0, 5.233, -1.87], [0.0, 3.253, -1.87], [0.0, 0.008, -1.87], [-6.478, 8.479, -1.87], [-3.239, 5.233, -1.87], [-3.239, 3.253, -1.87], [-6.478, 5.233, -1.87], [-3.239, 8.479, -1.87], [-1.619, 2.62, -0.935], [1.619, 5.866, -0.935], [1.619, 2.62, -0.935], [-8.097, 5.866, -0.935], [-4.858, 2.62, -0.935], [-1.619, 5.866, -0.935], [-4.858, 7.846, -0.935], [-4.858, 5.866, -0.935], [1.619, 5.233, 0.935], [1.619, 3.253, 0.935], [-8.097, 5.233, 0.935], [-4.858, 8.479, 0.935], [-1.619, 5.233, 0.935], [-1.619, 3.253, 0.935], [-4.858, 5.233, 0.935], [-4.858, 3.253, 0.935], [0.0, 2.62, 1.87], [0.0, 0.64, 1.87], [-6.478, 7.846, 1.87], [-6.478, 5.866, 1.87], [-3.239, 2.62, 1.87], [0.0, 5.866, 1.87], [-3.239, 7.846, 1.87], [-3.239, 5.866, 1.87], [0.0, 0.008, 3.74], [-6.478, 8.479, 3.74], [-6.478, 5.233, 3.74], [-3.239, 8.479, 3.74], [0.0, 5.233, 3.74], [0.0, 3.253, 3.74], [-3.239, 5.233, 3.74], [-3.239, 3.253, 3.74], [1.619, 2.609, 4.66], [-8.089, 5.855, 4.679], [-4.859, 7.837, 4.655], [-4.856, 5.854, 4.69], [-1.619, 2.616, 4.672], [1.618, 5.865, 4.663], [-4.856, 2.618, 4.664], [-1.628, 5.863, 4.672], [-1.648, 5.21, 6.526], [1.626, 5.219, 6.53], [-4.858, 5.217, 6.555], [-8.066, 5.211, 6.55], [-4.848, 8.454, 6.522], [-4.854, 3.239, 6.539], [1.624, 3.239, 6.526], [-1.622, 3.236, 6.554], [-0.028, 5.861, 7.412], [-3.238, 7.824, 7.44], [0.016, 0.615, 7.427], [-3.242, 2.604, 7.476], [0.018, 2.577, 7.452], [-6.476, 7.815, 7.443], [-3.244, 5.84, 7.537], [-6.45, 5.828, 7.534], [0.016, 5.202, 9.251], [-6.429, 8.467, 9.282], [-3.242, 8.457, 9.312], [-3.25, 5.189, 9.383], [-6.433, 10.464, 9.336], [0.038, 3.249, 9.314], [-3.268, 3.231, 9.368], [-6.516, 5.234, 9.432], [1.607, 5.882, 10.05], [-1.588, 2.594, 10.221], [-1.611, 5.824, 10.315], [-8.101, 5.958, 10.229], [-4.847, 7.893, 10.306], [-1.686, 7.886, 10.334], [-8.032, 7.91, 10.354], [-4.817, 5.84, 10.473], [-1.103, 5.573, 12.145], [-0.103, 3.197, 12.278], [-4.831, 5.221, 12.29], [1.286, 6.243, 12.306], [-6.284, 8.577, 12.356], [-8.912, 5.765, 12.42], [-6.856, 3.739, 12.399], [-4.005, 2.911, 12.653], [-2.846, 5.175, 13.985], [-1.9, 2.838, 14.046], [-4.994, 7.07, 14.066], [-7.142, 5.522, 14.149], [2.501, 5.217, 14.252], [-7.718, 7.894, 14.312], [-2.564, 7.65, 14.207], [0.036, 4.727, 14.448], [-6.025, 8.471, 16.048], [-1.267, 5.92, 16.087], [-4.678, 5.512, 16.011], [0.123, 2.905, 16.09], [-6.827, 3.86, 16.023], [-1.937, 1.318, 16.135], [-8.861, 5.804, 16.168], [-4.031, 3.182, 15.926], [-4.884, 7.156, 17.929], [-0.04, 4.588, 17.929], [-2.853, 5.274, 17.93], [-7.681, 7.851, 17.931], [-6.935, 5.513, 17.93], [-2.217, 2.973, 17.933], [-2.378, 7.855, 17.927], [2.422, 5.13, 17.929], [-6.021, 8.464, 19.812], [-1.264, 5.913, 19.774], [-4.678, 5.504, 19.844], [0.124, 2.898, 19.765], [-6.825, 3.853, 19.836], [-1.935, 1.312, 19.729], [-8.859, 5.798, 19.69], [-4.031, 3.175, 19.93]]}}], "notes_on_the_results": {"notes": ["at electron barriers under 0.37 eV the Fermi level is inside r²SCAN's own conduction band, whose electrons may hold the barrier up", "the search could add or remove atoms at the chemical potentials given, as if from a reservoir, and the interface energy includes what that gained; had the two crystals been their only source, with pure elements left over, the same cells would give 1.58 J/m², or less if those elements reacted in turn"]}, "run_times": ["structure search with the learned potential PET-MAD, 3 runs (182 to 185 atoms): 1,079 to 1,555 s each on 16 vCPUs (AMD EPYC).", "r²SCAN relaxation in our DFT code, 3 runs (182 to 185 atoms): 232 to 356 s each on 16 vCPUs (AMD EPYC, Intel Xeon).", "r²SCAN single point in our DFT code (182 atoms): 1,166 s on 16 vCPUs (AMD EPYC).", "r²SCAN single point in our DFT code, 2 runs (184 to 185 atoms): 149 to 154 s each on 16 vCPUs (AMD EPYC)."]}